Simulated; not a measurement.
{"formula": "GdMn2Ge2", "space_group": "I4/mmm", "property": "magnetic ground state among collinear orders", "method": {"name": "r²SCAN", "program": "dft", "known_error": "On metals of V to Ni other than oxides and halides in our tests, it told rightly whether a magnet has a net moment or is an antiferromagnet in 82 of 96, made strong magnets' net moments 14% too large on average, and gave moments to 13 of 22 that have no magnetic order. Its competing phases and elements may have used one too. Put on one zero, their energies agreed within 0.13 meV per atom in nine of ten, but about one magnetic run in fifty ended in another state."}, "notes": ["The moments are spins alone, and a site's is that within a sphere whose radius is about 0.4 of its atom's shortest bond.", "r²SCAN can give a metal moments that are too large, or that the real one lacks, and can choose the wrong order.", "r²SCAN's large moments on Mn made several metals' volumes over 5% too large in our tests."], "caution": "Some of these results are doubtful; see the notes after them.", "values": {"magnetic_order": "antiferromagnetic", "kind_of_order_is_decided_in_this_method": false, "net_moment_μB_per_formula_unit": 0.0, "site_moments_μB": {"Gd": [7.16, -7.16], "Mn": [3.56, -3.56]}, "list_of_orders": [{"order": "the ground state's order (spins opposed in all of the Mn–Mn pairs at 2.90 Å, none at 5.54 Å and half of the Gd–Mn pairs at 3.44 Å)", "energy_meV_per_magnetic_atom": -45}, {"order": "spins opposed in all of the Mn–Mn pairs at 2.90 Å, all at 5.54 Å and half of the Gd–Mn pairs at 3.44 Å", "energy_meV_per_magnetic_atom": -45}, {"order": "spins opposed in half of the Mn–Mn pairs at 2.90 Å, half at 5.54 Å and 3/4 of the Gd–Mn pairs at 3.44 Å", "energy_meV_per_magnetic_atom": -37}, {"order": "Gd opposed to Mn (spins opposed in none of the Mn–Mn pairs at 2.90 Å, none at 5.54 Å and all of the Gd–Mn pairs at 3.44 Å)", "energy_meV_per_magnetic_atom": -17.0}, {"order": "parallel spins", "energy_meV_per_magnetic_atom": 0}]}, "measured": ["The measured magnetic order is ferrimagnetic, with the Gd moments opposed to the Mn moments, by magnetisation and resistivity measurements (quoted by Khan et al., Molecules, 2022).", "The measured ordered moment of its Mn atoms is 2.1 ± 0.2 μB, at 5 K, by neutron diffraction, on a powder (from a paper on the web site core.ac.uk).", "A real order can be non-collinear, or repeat over a longer distance than any of the few arrangements that are calculated.", "An ordered moment that is measured by neutrons includes the orbital part, and in an antiferromagnet is lowered by zero-point fluctuations of the spins, while a calculated one is the spin within a sphere.", "Measured: saturation moment per atom 0.62 μB (tetragonal ThCr2Si2-type, 5 K, vibrating sample magnetometry)."], "structure": {"cell": {"a": 4.073, "c": 11.059}, "sites": [["Gd", "2a", 0, 0, 0], ["Mn", "4d", 0, 0.5, 0.25], ["Ge", "4e", 0, 0, 0.3839]], "relaxed_in": "r²SCAN", "starting_structure": "a calculated one from the Materials Project"}, "ground_state": {"method": "r²SCAN", "program": "dft", "energy_above_hull_meV_per_atom": 0}, "notes_on_the_results": {"notes": ["By their coarse meshes of k-points, the list's energies can be several meV off.", "The magnetic order is undecided, since the lowest states are too close to rank with confidence. One of them has a net moment of 7.2 μB per formula unit, and the values are for another. Mn spins are opposed in all of the Mn–Mn pairs at 2.88 Å and in none at 4.07 Å. Gd spins are parallel out to 5.76 Å, and opposed in all of the Gd–Gd pairs at 6.23 Å and in none at 8.15 Å. The spins form alternating (100) layers, 2.0 Å apart.", "This is the lowest state found from nine collinear starts. The list's distances and energies, per Gd or Mn atom, are from rougher runs with fewer k-points, on the structure relaxed from parallel spins. With the two compared states relaxed and with the full k-points, this state lies 51 meV per Gd or Mn atom below parallel spins. The list leaves out further states, from −16.4 up.", "In its magnetic order, a distortion strains the crystal by up to 0.3%, which is averaged out in the structure that is given."]}}